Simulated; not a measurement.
{"material": "amorphous SiO₂/largely crystalline HfO₂ with an oxide layer of 50% Be and 50% Ge", "family": "dipole layers between amorphous silica and largely crystalline hafnia", "design": {"dopant": "Be", "codopant": "Ge", "share": 50}, "added_cations_1e14_per_cm2": {"Be": 3.63, "Ge": 3.63}, "method": "Learned potentials made this structure. NEP89 quenched the two films, and PET-MAD relaxed them, and then, with every mass set to 25 u, melted the middle of the stack at 5000 K, held it at 3200 K for 4.5 ps, cooled it to 1400 K in 9 ps and then to 100 K, and relaxed it. r²SCAN at 500 eV (PAW, Γ point, dipole correction) then relaxed it for up to 12 steps, towards 0.12 eV/Å. Atoms tagged 0 stayed where the potentials put them, and those tagged 2 moved as one body. The undoped stacks' and crystalline oxides' values were calculated beforehand in the DFT code, with the same PAW files. A threshold shift is the vacuum step of a blank, which is the same stack with a layer of HfO₂, less this stack's.", "check_against_measurements": "This method missed its check: for six elements, differences between mean shifts were 0.32 V off, where 0.25 was allowed and predicting no change gives 0.44. That supports a large change's direction, and not its size. The other quantities are unchecked. No measured shift was compared for Be. No measured shift was compared for Ge.", "limits": "There is no silicon channel, gate metal or fixed charge, and the layer was put at the interface by hand. The potentials have no explicit long-range electrostatics. PET-MAD's energies favour large dipoles more than r²SCAN's do, so it probably exaggerates differences between layers. The slab's free faces can set its gap. The melt's height is fixed by an assumed volume for each oxide, which the added thickness mostly repeats.", "note": "This is one small glass. Its step scatters from glass to glass by 0.6 to 1.2 V, depending on the layer, so only the mean of many is a prediction. A state's shares are as the DFT code divides it among the atoms, and another division would give other shares.", "zero_of_the_shifts": "The blank only adds HfO₂ to HfO₂, which should shift nothing, yet its vacuum step lies 0.26 ± 0.05 V from that of the stack with no layer, for an unknown cause. So the zero of these shifts is unsure by about that much, and those from the blank were mostly more negative than the measured ones.", "threshold_shift_of_all_cells_V": {"mean": 0.158, "standard_error": 0.072, "cells": 126, "mean_from_the_stack_with_no_layer": 0.423}, "r2SCAN": {"vacuum_step_hafnia_less_silica_eV": -1.372, "slab_gap_eV": 4.006, "highest_filled_state_shares": {"Si": 0.0, "O": 0.95, "Hf": 0.05, "Be": 0.0, "Ge": 0.0}, "lowest_empty_state_shares": {"Si": 0.03, "O": 0.54, "Hf": 0.19, "Be": 0.03, "Ge": 0.2}, "threshold_shift_V": -0.233, "largest_force_left_eV_per_angstrom": 0.101, "dopants": {"Be": {"effective_coordination_number": 3.32, "oxygen_bond_angstrom": 1.602, "share_of_its_oxygens_on_Si": 0.33, "share_of_its_oxygens_on_Hf": 0.58}, "Ge": {"effective_coordination_number": 4.68, "oxygen_bond_angstrom": 1.827, "share_of_its_oxygens_on_Si": 0.28, "share_of_its_oxygens_on_Hf": 0.61}}, "Si_O_Si_bridges": 41, "oxygens_on_one_Si": 14, "O_O_bonds": 0}, "structure_from_the_learned_potentials": {"cell_angstrom": [10.5, 10.5, 29.0], "elements": "Si Si O O Si O O Si O Si Si Si O O O O Si Si O O O O Si O O O O O Si O Si O O O O O Si O Si O Si O O O O O O O O O Si O Si Si Si Si O Si O O O O O Si Si O O O O O O Si O Hf O Hf O O O O O O O O O Hf O Hf Hf O O O O O O Hf Hf O Hf Hf O O O O O O Hf Hf O Hf Hf Hf O O Hf O Hf O O Hf O Hf O O Hf Hf O Hf O O O O O O Hf O O O O Hf O Hf O O O Be O O O O O Ge O Be Be O O Ge Ge O Be O Ge O", "tags": "01100001000110100010110101011010010101101011100000010111000111101101010122212111112121121221121211112112222111212221222222221211222111221122111111111111111111111111", "positions_angstrom": [[4.136, 7.156, 6.617], [7.69, 9.44, 12.094], [7.717, 2.873, 11.428], [8.192, 3.64, 8.935], [0.783, 10.255, 6.269], [3.46, 0.611, 9.301], [5.888, 6.121, 8.836], [4.019, 5.081, 12.539], [10.328, 5.417, 8.214], [1.398, 2.364, 6.763], [1.23, 7.497, 6.188], [6.324, 6.947, 12.533], [8.749, 8.245, 11.658], [1.045, 3.868, 6.339], [3.033, 2.626, 10.701], [9.166, 0.664, 9.134], [3.33, 0.616, 7.694], [4.938, 7.411, 9.232], [4.834, 6.438, 12.891], [4.761, 0.127, 7.154], [4.053, 4.101, 13.806], [9.535, 6.41, 15.427], [5.347, 4.935, 7.814], [3.305, 0.092, 11.743], [4.253, 4.158, 8.723], [7.24, 6.296, 13.682], [7.31, 9.97, 7.37], [1.061, 6.648, 10.381], [8.517, 6.834, 10.768], [4.71, 5.647, 6.498], [8.732, 3.724, 10.469], [0.608, 2.029, 8.144], [0.932, 1.259, 5.634], [1.072, 0.778, 10.436], [3.703, 7.352, 8.176], [4.766, 4.435, 11.27], [5.804, 9.42, 7.438], [5.615, 2.19, 10.149], [10.426, 2.469, 15.894], [8.168, 1.87, 6.989], [10.461, 1.571, 9.556], [9.794, 10.191, 6.865], [7.362, 0.159, 11.05], [8.046, 10.113, 13.51], [2.494, 5.486, 12.22], [0.265, 6.257, 5.745], [1.03, 7.616, 7.818], [5.348, 8.243, 6.37], [2.071, 10.156, 7.287], [5.714, 8.797, 8.942], [7.937, 3.423, 7.362], [10.11, 2.871, 10.45], [8.584, 0.428, 7.612], [2.666, 1.033, 10.612], [4.42, 3.317, 10.149], [1.525, 6.744, 11.936], [6.418, 3.913, 7.185], [10.377, 4.962, 6.652], [2.784, 7.264, 5.76], [4.272, 7.765, 10.713], [9.206, 2.571, 14.85], [9.041, 5.261, 10.97], [6.332, 8.578, 12.433], [0.256, 6.779, 8.983], [4.367, 3.028, 14.967], [6.932, 6.561, 11.067], [2.973, 2.084, 7.064], [9.256, 7.33, 9.402], [0.846, 8.879, 5.418], [1.092, 3.604, 16.109], [8.918, 4.305, 6.407], [6.642, 1.636, 11.328], [3.569, 0.328, 23.518], [10.188, 7.325, 22.054], [6.055, 2.076, 21.754], [8.679, 5.614, 19.55], [6.052, 5.575, 21.762], [4.608, 7.429, 19.95], [1.364, 1.834, 18.364], [7.136, 4.533, 19.169], [6.813, 7.095, 16.584], [4.818, 5.787, 18.038], [0.803, 9.074, 21.762], [7.236, 4.1, 16.468], [0.801, 5.576, 21.768], [0.673, 7.082, 17.831], [10.27, 9.137, 14.838], [2.276, 2.076, 23.146], [5.113, 0.402, 14.261], [8.817, 3.824, 23.523], [8.778, 2.081, 21.559], [6.029, 0.203, 16.083], [2.188, 7.4, 19.134], [3.531, 2.083, 21.562], [9.982, 0.065, 19.738], [10.188, 3.826, 22.051], [3.136, 1.984, 19.527], [6.899, 9.642, 18.519], [0.517, 3.741, 18.387], [5.78, 3.931, 18.004], [6.053, 9.075, 21.759], [6.367, 1.925, 17.884], [9.898, 3.967, 19.966], [3.529, 9.074, 21.566], [3.566, 3.825, 23.521], [8.775, 5.574, 21.566], [2.274, 5.574, 23.151], [3.28, 9.129, 19.511], [5.821, 1.331, 12.673], [8.709, 9.052, 19.384], [2.274, 9.074, 23.15], [5.904, 7.644, 18.254], [8.817, 0.328, 23.513], [8.816, 7.325, 23.524], [7.524, 9.074, 23.147], [10.003, 7.376, 19.838], [10.192, 0.326, 22.046], [6.376, 3.824, 23.572], [3.526, 5.574, 21.564], [7.525, 2.076, 23.143], [3.566, 7.324, 23.519], [4.941, 0.326, 22.048], [6.378, 0.327, 23.572], [1.126, 3.824, 23.578], [3.323, 5.559, 19.398], [7.523, 5.574, 23.149], [9.746, 8.638, 17.573], [7.588, 2.014, 16.12], [1.128, 0.326, 23.572], [1.126, 7.327, 23.582], [6.375, 7.326, 23.575], [4.497, 9.123, 17.858], [4.721, 0.366, 19.791], [3.665, 1.164, 17.652], [4.938, 3.825, 22.047], [8.778, 9.072, 21.564], [4.574, 3.671, 19.667], [2.124, 3.84, 19.71], [0.804, 2.077, 21.759], [4.938, 7.323, 22.048], [5.935, 2.549, 15.006], [7.714, 5.812, 15.504], [7.472, 7.302, 19.441], [2.128, 0.206, 20.005], [0.332, 6.704, 13.072], [2.084, 0.917, 17.171], [9.542, 2.584, 17.296], [3.619, 1.615, 14.688], [3.896, 3.777, 16.354], [2.145, 8.183, 12.265], [1.379, 9.966, 17.656], [10.451, 9.978, 16.514], [9.914, 5.521, 17.919], [2.433, 4.317, 16.51], [8.898, 9.96, 14.676], [1.416, 7.397, 15.971], [0.844, 1.054, 15.912], [0.248, 7.383, 14.679], [3.713, 8.89, 12.039], [2.019, 5.263, 17.709], [0.858, 0.39, 19.085], [8.816, 0.181, 16.07], [5.454, 0.278, 17.9], [4.261, 9.219, 13.673]]}, "structure_after_r2SCAN": {"cell_angstrom": [10.5, 10.5, 29.0], "elements": "Si Si O O Si O O Si O Si Si Si O O O O Si Si O O O O Si O O O O O Si O Si O O O O O Si O Si O Si O O O O O O O O O Si O Si Si Si Si O Si O O O O O Si Si O O O O O O Si O Hf O Hf O O O O O O O O O Hf O Hf Hf O O O O O O Hf Hf O Hf Hf O O O O O O Hf Hf O Hf Hf Hf O O Hf O Hf O O Hf O Hf O O Hf Hf O Hf O O O O O O Hf O O O O Hf O Hf O O O Be O O O O O Ge O Be Be O O Ge Ge O Be O Ge O", "tags": "01100001000110100010110101011010010101101011100000010111000111101101010122212111112121121221121211112112222111212221222222221211222111221122111111111111111111111111", "positions_angstrom": [[4.136, 7.156, 6.617], [7.742, 9.468, 12.1], [7.716, 2.871, 11.421], [8.192, 3.64, 8.935], [0.783, 10.255, 6.269], [3.46, 0.611, 9.301], [5.888, 6.121, 8.836], [4.074, 5.086, 12.526], [10.328, 5.417, 8.214], [1.398, 2.364, 6.763], [1.23, 7.497, 6.188], [6.351, 6.98, 12.504], [8.781, 8.258, 11.663], [1.045, 3.868, 6.339], [3.054, 2.632, 10.7], [9.166, 0.664, 9.134], [3.33, 0.616, 7.694], [4.938, 7.411, 9.232], [4.874, 6.45, 12.884], [4.761, 0.127, 7.154], [4.129, 4.075, 13.766], [9.581, 6.525, 15.375], [5.347, 4.935, 7.814], [3.282, 0.093, 11.733], [4.253, 4.158, 8.723], [7.318, 6.237, 13.55], [7.31, 9.97, 7.37], [1.082, 6.597, 10.356], [8.521, 6.864, 10.761], [4.71, 5.647, 6.498], [8.724, 3.735, 10.467], [0.608, 2.029, 8.144], [0.932, 1.259, 5.634], [1.069, 0.798, 10.437], [3.703, 7.352, 8.176], [4.809, 4.444, 11.246], [5.804, 9.42, 7.438], [5.631, 2.191, 10.113], [10.624, 2.507, 15.787], [8.168, 1.87, 6.989], [10.456, 1.584, 9.556], [9.794, 10.191, 6.865], [7.38, 0.156, 11.03], [8.144, 10.176, 13.484], [2.547, 5.487, 12.213], [0.265, 6.257, 5.745], [1.03, 7.616, 7.818], [5.348, 8.243, 6.37], [2.071, 10.156, 7.287], [5.714, 8.797, 8.942], [7.937, 3.423, 7.362], [10.107, 2.89, 10.444], [8.584, 0.428, 7.612], [2.662, 1.046, 10.605], [4.437, 3.318, 10.14], [1.547, 6.713, 11.905], [6.418, 3.913, 7.185], [10.377, 4.962, 6.652], [2.784, 7.264, 5.76], [4.289, 7.773, 10.721], [9.392, 2.592, 14.752], [8.997, 5.278, 10.965], [6.394, 8.616, 12.518], [0.256, 6.779, 8.983], [4.525, 3.011, 14.917], [6.918, 6.674, 11.002], [2.973, 2.084, 7.064], [9.273, 7.349, 9.402], [0.846, 8.879, 5.418], [1.305, 3.63, 15.989], [8.918, 4.305, 6.407], [6.652, 1.629, 11.292], [3.787, 0.336, 23.412], [10.407, 7.334, 21.948], [6.273, 2.085, 21.648], [8.904, 5.63, 19.445], [6.271, 5.584, 21.655], [4.824, 7.445, 19.842], [1.566, 1.843, 18.277], [7.361, 4.551, 19.083], [6.884, 7.111, 16.413], [5.029, 5.783, 17.958], [1.022, 9.083, 21.656], [7.409, 4.111, 16.372], [1.019, 5.585, 21.661], [0.875, 7.112, 17.752], [10.418, 9.175, 14.748], [2.494, 2.085, 23.04], [5.206, 0.342, 14.219], [9.036, 3.833, 23.417], [8.996, 2.09, 21.452], [6.19, 0.199, 15.996], [2.397, 7.412, 19.051], [3.749, 2.092, 21.456], [10.204, 0.074, 19.637], [10.407, 3.834, 21.945], [3.337, 2.0, 19.434], [7.097, 9.655, 18.431], [0.726, 3.763, 18.279], [5.996, 3.935, 17.939], [6.272, 9.084, 21.653], [6.572, 1.932, 17.78], [10.123, 3.989, 19.86], [3.748, 9.082, 21.459], [3.785, 3.834, 23.414], [8.994, 5.583, 21.46], [2.493, 5.583, 23.045], [3.48, 9.142, 19.413], [5.807, 1.309, 12.613], [8.911, 9.075, 19.284], [2.493, 9.083, 23.043], [6.097, 7.653, 18.142], [9.036, 0.337, 23.407], [9.034, 7.334, 23.418], [7.742, 9.083, 23.041], [10.216, 7.392, 19.733], [10.41, 0.335, 21.94], [6.594, 3.833, 23.466], [3.744, 5.583, 21.458], [7.744, 2.085, 23.037], [3.784, 7.333, 23.413], [5.16, 0.335, 21.942], [6.597, 0.336, 23.466], [1.344, 3.833, 23.472], [3.534, 5.58, 19.294], [7.742, 5.583, 23.043], [9.94, 8.667, 17.476], [7.768, 2.039, 16.004], [1.347, 0.335, 23.466], [1.344, 7.336, 23.476], [6.594, 7.335, 23.469], [4.693, 9.128, 17.754], [4.938, 0.373, 19.689], [3.868, 1.171, 17.571], [5.156, 3.834, 21.941], [8.996, 9.08, 21.458], [4.793, 3.671, 19.587], [2.34, 3.86, 19.601], [1.022, 2.086, 21.653], [5.157, 7.332, 21.942], [6.097, 2.556, 14.902], [7.808, 5.819, 15.38], [7.7, 7.315, 19.272], [2.342, 0.211, 19.912], [0.354, 6.657, 13.031], [2.292, 0.934, 17.086], [9.758, 2.63, 17.194], [3.764, 1.594, 14.692], [4.099, 3.782, 16.305], [2.123, 8.175, 12.227], [1.588, 9.98, 17.546], [10.634, 10.016, 16.422], [10.129, 5.546, 17.811], [2.638, 4.348, 16.414], [9.043, 9.995, 14.62], [1.55, 7.382, 15.854], [1.018, 1.077, 15.824], [0.343, 7.411, 14.608], [3.683, 8.896, 12.025], [2.23, 5.297, 17.604], [1.077, 0.398, 18.988], [8.983, 0.211, 16.01], [5.658, 0.286, 17.811], [4.243, 9.207, 13.654]]}, "run_times": ["melt and quench of 2 cells with the learned potential PET-MAD, 64 runs (164 atoms): 3,076 to 6,267 s each on 4 vCPUs (AMD EPYC).", "r²SCAN relaxation, 128 runs (164 atoms): 103 to 547 s each on 16 vCPUs (AMD EPYC, Intel Xeon).", "HSE06 single point, 4 runs (164 atoms): 415 to 1,285 s each on 16 vCPUs (AMD EPYC, Intel Xeon)."]}